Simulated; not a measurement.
{"formula": "Sr2Ca2Ni3C5", "space_group": "C2/m", "property": "orbital make-up of the electronic states", "method": {"name": "r²SCAN, with Löwdin's projections of the states", "program": "our DFT code", "known_error": "In our tests on 61 crystals, our DFT code and VASP agreed within 0.05 eV on a centre and 1 point on a share nine times in ten, but another choice of orbitals often changes a share by 10 to 60% of itself, and typically moves a centre by 0.1 eV, or by 0.3 for an early metal's d and 0.7 for a metal's p."}, "notes": ["Our DFT code projects the states on free atoms' orbitals, made orthogonal by Löwdin's method, and our own script averages over energy, so counts and shares are approximate.", "A shell's centre is the mean energy of the middle 80% of its filled states, over all its element's atoms, and its marks are the means around their 10% and 90% points. Its count includes its share of the bonds, so a formally empty shell has one too.", "Energies are from the Fermi level, and states are counted down to −12 eV, or −17 for C 2p. A shell may have gaps between its marks, so its centre is a mean and needn't be a level. Weight in a distant band can pull a mark far out, and the centre too.", "Densities of states are of both spins, and are converged to about 5%, except beside narrow peaks and in dips. Those at the Fermi level are averaged over about 0.1 eV, so beside a steep edge they take in its tail.", "The rest of the states lies in shells that aren't named, such as most elements' outer s, or in no orbital, as between the atoms. Most metals' empty p shells aren't projected on, so their neighbours' counts and shares take in part of that weight.", "The empty d shells of Sr and Ca are projected on for the shares, and not for the counts.", "The d shells of Sr and Ca are wide enough to take in part of the neighbours' states, so their weight at the Fermi level can be too high."], "structure": {"cell": {"a": 11.134, "b": 3.81, "c": 9.886, "beta": 109.33}, "sites": [["Sr", "4i", 0.2497, 0, 0.8338], ["Ca", "4i", 0.1041, 0, 0.4025], ["Ni", "2a", 0, 0, 0], ["Ni", "4i", 0.4713, 0, 0.1706], ["C", "2b", 0, 0.5, 0], ["C", "4i", 0.3352, 0, 0.3945], ["C", "4i", 0.41, 0, 0.3184]], "relaxed_in": "r²SCAN", "starting_structure": "a calculated one from the Open Quantum Materials Database"}, "values": {"filled_shells": {"Ni 3d": {"electrons_per_atom": 8.8, "centre_eV": -2.12, "lower_mark_eV": -4.1, "upper_mark_eV": -1.1}, "C 2p": {"electrons_per_atom": 3.5, "centre_eV": -4.75, "lower_mark_eV": -8.6, "upper_mark_eV": -1.9}}, "states_at_the_fermi_level_per_eV_per_atom": 0.19, "mean_states_per_eV_per_atom_in_ranges_from_the_fermi_level": {"−1.5 to 0 eV": 0.47, "−0.3 to 0 eV": 0.16, "0 to 0.3 eV": 0.22, "0 to 1.5 eV": 0.43}, "shares_at_the_fermi_level_percent": {"Ni 3d": 27, "C 2p": 24, "Sr 4d": 20, "Ca 3d": 14, "the rest": 15}, "states_at_the_fermi_level_per_eV_per_atom_of_its_element": {"Sr 4d": 0.22, "Ca 3d": 0.16, "Ni 3d": 0.2, "C 2p": 0.11}}, "ground_state": {"method": "r²SCAN", "program": "our DFT code", "energy_above_hull_meV_per_atom": 32, "magnetic_order": "none"}, "notes_on_the_results": {"notes": ["Within 1.5 eV of the Fermi level the density of states, per eV and atom and averaged over about 0.1 eV, is highest (1.09) at −1.15 eV. It stays above half of that from −2.78 to −1.02 eV, which reaches beyond those 1.5 eV. Within 1.5 eV of the Fermi level it is lowest (0.12) at −0.30 eV.", "The remaining notes are on the crystal's structure and ground state.", "The crystal lies 32 meV per atom above another structure of this formula, one from our own calculations in space group C2/m too but with its atoms arranged differently."]}, "run_times": {"this_property": ["Our DFT code, r²SCAN single point with density of states, 2 runs (12 atoms, 10×10×10 k-mesh, 19×19×19 k-mesh for the density of states): 1.8 to 3.7 min each on 16 vCPUs.", "Of these, the runs added for the analysis of the shells (methods run: r²SCAN) used 60 vCPU-minutes.", "Of these, the runs added for the analysis of the Fermi level (methods run: r²SCAN) used 29 vCPU-minutes.", "A calculation may also rest on runs that weren't added for it."]}}